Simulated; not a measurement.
{"formula": "La6YTe8", "space_group": "Fm-3m", "property": "relaxed structure and formation energy", "method": {"name": "r²SCAN+rVV10", "program": "dft"}, "notes": ["A learned potential took the relaxation's first steps, and DFT finished it. No distortion of lower symmetry was looked for, except any that an order of spins or orbitals brings, so the crystal may be unstable against one.", "The values with spin–orbit coupling rest on a further run, with no atom moved. All the others leave it out.", "The hull is built from a list of measured and predicted phases of these elements, in the same method. Most of those were relaxed by a learned potential and then loosely by DFT, which in a few left the potential's cell as it was.", "In our tests the cohesive energies of 22 transition metals missed by 0.4 eV per atom on average, and a compound carries its elements' errors in proportion.", "The states at the Fermi level are averaged over about 0.1 eV.", "A label such as Te1 counts that element's sites, in the structure's order.", "The formation energy is relative to double hcp La, hcp Y (ferromagnetic in r²SCAN+rVV10, unlike the real metal; the moments lower that metal by about 40 meV per Y atom) and trigonal Te.", "Our list of phases has no other structure of this formula, so none was compared."], "values": {"formation_energy_eV_per_atom": -1.822, "energy_above_hull_meV_per_atom": 5, "cohesive_energy_eV_per_atom": 5.14, "band_gap_eV": 0.0, "states_at_fermi_level_per_eV_per_atom": 0.53, "unenhanced_sommerfeld_coefficient_mJ_per_K2_per_mol_of_atoms": 1.25, "density_g_per_cm3": 6.08, "volume_Å3_per_atom": 35.37, "magnetic_order": "none", "formation_energy_with_spin_orbit_eV_per_atom": -1.815, "band_gap_with_spin_orbit_eV": 0.0, "states_at_fermi_level_with_spin_orbit_per_eV_per_atom": 0.53, "dimensions_of_bonding": 3, "is_polar": false, "nearest_neighbours_Å": {"Y–Te": 3.15, "La–Te": 3.21}, "neighbours": {"La": "6 Te at 3.21 Å [LaTe₆ octahedron]", "Y": "6 Te at 3.15 Å [YTe₆ octahedron]", "Te1": "6 La at 3.21 Å", "Te2": "1 Y at 3.15 Å and 4 La at 3.21 Å"}, "lowest_mixture_of_other_formulas": [{"formula": "LaTe", "space_group": "Fm-3m", "share_of_atoms": 0.587, "formation_energy_eV_per_atom": -1.842, "structure_is_from": "the Materials Project"}, {"formula": "La2Te3", "space_group": "Pnma", "share_of_atoms": 0.267, "formation_energy_eV_per_atom": -1.885, "structure_is_by_analogy": true}, {"formula": "Y5Te6", "space_group": "C2/m", "share_of_atoms": 0.147, "formation_energy_eV_per_atom": -1.663, "structure_is_from": "Alexandria"}], "energy_above_that_mixture_meV_per_atom": 5}, "structure": {"cell": {"a": 12.85}, "sites": [["La", "24d", 0, 0.25, 0.25], ["Y", "4a", 0, 0, 0], ["Te", "8c", 0.25, 0.25, 0.25], ["Te", "24e", 0.2453, 0, 0]], "relaxed_in": "r²SCAN+rVV10", "before_relaxation": {"source": "a calculated one from the Alexandria database", "space_group": "Fm-3m", "cell": {"a": 12.897}, "sites": [["La", "24d", 0, 0.25, 0.25], ["Y", "4a", 0, 0, 0], ["Te", "8c", 0.25, 0.25, 0.25], ["Te", "24e", 0.2453, 0, 0]]}}, "notes_on_the_results": {"notes": ["Through its 6 Te, La shares edges with 8 La and 2 Y, and corners with 6 La (La–Te–La 178 to 180°). Through its 6 Te, Y shares edges with 12 La.", "The relaxed crystal is itself among the listed phases, one from Alexandria.", "No lower state came from starting with parallel spins."], "on_the_method": {"known_error": "On compounds with a large volume per atom in our tests, it missed measured formation enthalpies by 0.06 eV per atom and volumes by 1.7% on average. Its competing phases and elements may have used any of our builds. Put on one zero, their energies agreed within 0.13 meV per atom in nine of ten, but about one magnetic run in fifty ended in another state."}}, "run_times": {"relaxation_and_ground_state": ["The learned potential PET-MAD, first guess at the structure, which DFT may not use (15 atoms): 9 s on 4 vCPUs (AMD EPYC).", "r²SCAN+rVV10 single point, 4 runs (15 atoms): from 12 s (4×4×4 k-mesh, light settings) to 27 s (4×4×4 k-mesh, spin-polarised, light settings) on 4 vCPUs (AMD EPYC), summing to 73 s.", "r²SCAN+rVV10 relaxation, 2 runs (15 atoms): 13 s (4×4×4 k-mesh, 5 steps) and 13 s (6×6×6 k-mesh, 3 steps) on 16 vCPUs (AMD EPYC).", "r²SCAN+rVV10 single point with band energies (15 atoms, 5×5×5 k-mesh, bands at 32 k-points): 12 s on 16 vCPUs (AMD EPYC).", "r²SCAN+rVV10 single point with density of states (15 atoms, 4×4×4 k-mesh, 8×8×8 k-mesh for the density of states): 14 s on 16 vCPUs (AMD EPYC).", "r²SCAN+rVV10+SOC single point with density of states (15 atoms, 4×4×4 k-mesh, 8×8×8 k-mesh for the density of states): 38 s on 16 vCPUs (AMD EPYC).", "Together these used 29 vCPU-minutes."]}}